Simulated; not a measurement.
{"material": "amorphous SiO₂/largely crystalline HfO₂ with an oxide layer of 50% Gd and 50% Ho", "family": "dipole layers between amorphous silica and largely crystalline hafnia", "design": {"dopant": "Ho", "codopant": "Gd", "share": 50}, "added_cations_1e14_per_cm2": {"Gd": 3.63, "Ho": 3.63}, "method": "Learned potentials made this structure. NEP89 quenched the two films, and PET-MAD relaxed them, and then, with every mass set to 25 u, melted the middle of the stack at 5000 K, held it at 3200 K for 4.5 ps, cooled it to 1400 K in 9 ps and then to 100 K, and relaxed it. r²SCAN in VASP at 420 eV (PAW, Γ point, dipole correction) then relaxed it for up to 12 steps, towards 0.12 eV/Å. Atoms tagged 0 stayed where the potentials put them, and those tagged 2 moved as one body. A threshold shift is the vacuum step of a blank, which is the same stack with a layer of HfO₂, less this stack's. The learned potential is poor for open 4f shells, so it melted Y in place of Gd, and only the DFT relaxation tells the two apart. There Gd is trivalent, with its 4f electrons held in the core, so their levels are left out of the gap. The learned potential is poor for open 4f shells, so it melted Y in place of Ho, and only the DFT relaxation tells the two apart. There Ho is trivalent, with its 4f electrons held in the core, so their levels are left out of the gap. Our DFT code has no PAW file of Eu, Gd or Yb with 4f in the core, so VASP calculated these cells. The undoped ones are our DFT code's.", "check_against_measurements": "This method missed its check: for six elements, differences between mean shifts were 0.32 V off, where 0.25 was allowed and predicting no change gives 0.44. That supports a large change's direction, and not its size. The other quantities are unchecked. Measured with Gd alone, in other stacks: about −0.35 V from a cap of unknown dose, though +0.11 V without the gate's silicon overlayer (Caraveo-Frescas et al., Applied Physics Letters, 2012). No measured shift was compared for Ho.", "limits": "There is no silicon channel, gate metal or fixed charge, and the layer was put at the interface by hand. The potentials have no explicit long-range electrostatics. PET-MAD's energies favour large dipoles more than r²SCAN's do, so it probably exaggerates differences between layers. The slab's free faces can set its gap. The melt's height is fixed by an assumed volume for each oxide, which the added thickness mostly repeats.", "note": "This is one small glass. Its step scatters from glass to glass by 0.6 to 1.2 V, depending on the layer, so only the mean of many is a prediction. A state's shares are of its weight inside VASP's PAW spheres, and another division would give other shares.", "caution": "Some of these results are doubtful; see the notes after them.", "zero_of_the_shifts": "The blank only adds HfO₂ to HfO₂, which should shift nothing, yet its vacuum step lies 0.26 ± 0.05 V from that of the stack with no layer, for an unknown cause. So the zero of these shifts is unsure by about that much, and those from the blank were mostly more negative than the measured ones.", "threshold_shift_of_all_cells_V": {"mean": -0.358, "standard_error": 0.07, "cells": 127, "mean_from_the_stack_with_no_layer": -0.099}, "r2SCAN": {"vacuum_step_hafnia_less_silica_eV": 0.006, "slab_gap_eV": 3.871, "highest_filled_state_shares": {"O": 0.8, "Si": 0.0, "Hf": 0.03, "Gd": 0.0, "Ho": 0.16}, "lowest_empty_state_shares": {"O": 0.39, "Si": 0.28, "Hf": 0.01, "Gd": 0.28, "Ho": 0.04}, "threshold_shift_V": -1.555, "largest_force_left_eV_per_angstrom": 0.17, "dopants": {"Gd": {"effective_coordination_number": 4.88, "oxygen_bond_angstrom": 2.292, "share_of_its_oxygens_on_Si": 0.76, "share_of_its_oxygens_on_Hf": 0.29}, "Ho": {"effective_coordination_number": 4.88, "oxygen_bond_angstrom": 2.183, "share_of_its_oxygens_on_Si": 0.28, "share_of_its_oxygens_on_Hf": 0.78}}, "Si_O_Si_bridges": 41, "oxygens_on_one_Si": 14, "O_O_bonds": 0}, "structure_from_the_learned_potentials": {"cell_angstrom": [10.5, 10.5, 29.0], "elements": "O O Si O O O O O O O Si O O O Si Si O O Si Si O O Si Si O O Si O Si Si O Si Si Si Si Si O Si Si O Si O Si O O O O O Si O O O O O O Si O O O O O O O Si O O Si O O O O O Hf O O Hf O O O O O Hf Hf Hf O Hf O O O O Hf O O O Hf O O Hf Hf O O O O O O O Hf O O O Hf Hf Hf O O O O O O O O Hf O O O Hf Hf Hf O Hf O Hf O O Hf O O O O Hf Hf Hf O O O Gd Gd O O O Ho O Ho O Gd Gd O O O Ho O O O Ho", "tags": "01011101001011010000100101111100011100000000010100001111011111011111100021121221221111222221221111221121121221112112212122112112122221121122122111111111111111111111", "positions_angstrom": [[8.918, 8.432, 8.285], [4.882, 8.69, 11.616], [9.775, 1.052, 7.051], [7.964, 10.1, 10.074], [7.403, 7.768, 10.665], [3.018, 10.471, 12.211], [4.837, 8.443, 7.883], [6.495, 3.675, 13.463], [6.283, 1.078, 8.499], [0.777, 1.049, 6.464], [6.322, 7.901, 11.898], [5.702, 6.305, 5.454], [10.055, 8.07, 10.524], [4.877, 6.459, 9.856], [7.134, 6.383, 6.327], [0.622, 7.304, 11.496], [3.78, 4.45, 5.2], [2.109, 9.531, 5.339], [1.842, 8.138, 6.18], [5.511, 2.351, 7.853], [0.043, 7.528, 12.973], [2.535, 3.349, 7.153], [4.111, 5.93, 5.85], [8.008, 3.758, 10.355], [6.579, 3.515, 7.63], [8.914, 2.88, 14.191], [0.389, 1.607, 9.853], [4.212, 4.515, 11.717], [0.424, 7.648, 14.555], [8.609, 8.608, 9.877], [4.159, 5.885, 7.474], [8.142, 3.76, 7.352], [2.794, 3.078, 8.722], [8.631, 1.336, 14.732], [1.251, 4.109, 10.932], [8.07, 4.084, 13.421], [8.94, 2.442, 6.752], [2.239, 0.499, 6.037], [9.228, 8.556, 6.694], [8.087, 7.658, 5.925], [5.133, 6.892, 8.317], [8.111, 5.044, 6.327], [3.501, 2.99, 5.889], [4.367, 2.756, 8.922], [4.866, 2.257, 6.379], [0.366, 0.713, 11.171], [2.849, 6.98, 5.531], [6.505, 4.435, 10.356], [3.508, 9.333, 8.212], [3.264, 0.193, 7.318], [6.653, 6.576, 7.869], [2.259, 8.384, 7.749], [2.217, 7.919, 11.527], [0.851, 5.675, 11.281], [1.844, 3.124, 12.11], [3.333, 9.171, 11.308], [0.204, 7.961, 6.237], [2.37, 4.275, 9.715], [7.861, 2.152, 10.364], [5.804, 6.373, 12.228], [6.878, 8.495, 13.281], [8.721, 8.296, 19.64], [8.663, 4.085, 8.863], [6.932, 0.868, 10.04], [3.346, 9.645, 9.766], [8.577, 4.206, 11.829], [5.358, 5.362, 10.993], [1.971, 1.778, 9.297], [0.066, 3.187, 10.26], [9.102, 10.183, 6.442], [2.8, 1.732, 5.106], [9.939, 0.973, 8.671], [10.409, 8.132, 23.467], [10.364, 0.509, 18.31], [6.883, 10.344, 18.126], [6.908, 2.884, 23.47], [8.686, 5.274, 20.29], [1.662, 4.178, 23.841], [3.409, 1.409, 22.08], [5.109, 4.982, 20.149], [10.407, 9.384, 21.884], [3.409, 2.883, 23.467], [5.042, 3.253, 14.718], [10.427, 9.38, 19.706], [8.219, 5.48, 14.186], [6.951, 9.173, 19.809], [8.659, 1.739, 23.894], [3.409, 6.66, 22.082], [6.91, 6.659, 22.081], [8.657, 9.428, 23.842], [8.659, 5.547, 22.369], [8.604, 0.263, 20.226], [10.41, 6.662, 22.078], [1.658, 1.737, 23.892], [7.071, 4.166, 19.635], [9.549, 8.007, 15.385], [5.714, 0.875, 11.101], [8.39, 1.272, 18.466], [3.409, 8.133, 23.469], [5.158, 1.737, 23.893], [5.804, 7.229, 16.429], [0.376, 5.12, 17.891], [10.408, 1.41, 22.081], [1.431, 2.916, 19.579], [3.343, 5.242, 18.034], [5.159, 6.987, 23.894], [3.275, 4.031, 19.745], [6.908, 9.383, 21.885], [10.408, 4.134, 21.887], [4.184, 1.853, 13.624], [5.132, 6.47, 18.103], [10.449, 9.963, 16.33], [6.91, 8.132, 23.468], [1.812, 0.166, 20.136], [4.039, 8.293, 14.254], [5.154, 4.178, 23.842], [8.655, 4.179, 23.844], [1.609, 8.211, 20.117], [6.909, 1.41, 22.082], [8.954, 3.086, 19.022], [8.661, 6.987, 23.894], [5.159, 0.297, 22.369], [5.534, 2.628, 16.447], [1.866, 2.663, 16.726], [3.408, 4.133, 21.884], [1.957, 1.391, 18.266], [5.244, 1.162, 17.773], [1.657, 0.298, 22.366], [5.152, 10.409, 20.275], [5.158, 5.548, 22.369], [5.158, 9.427, 23.842], [8.657, 0.298, 22.368], [6.908, 4.132, 21.886], [1.692, 5.384, 20.261], [3.459, 9.243, 19.77], [1.657, 9.428, 23.84], [0.3, 8.558, 17.782], [3.55, 10.478, 18.156], [3.409, 9.382, 21.884], [10.409, 2.883, 23.47], [10.418, 4.28, 19.659], [1.658, 5.548, 22.369], [1.657, 6.987, 23.894], [3.822, 2.376, 18.781], [1.437, 6.388, 14.864], [3.435, 6.453, 13.551], [5.381, 10.282, 13.822], [10.01, 0.509, 14.325], [1.698, 0.225, 16.493], [6.608, 2.29, 18.932], [7.487, 7.238, 15.067], [5.43, 7.875, 19.531], [3.304, 9.17, 16.192], [7.239, 0.795, 14.192], [4.066, 2.271, 11.523], [1.203, 1.047, 13.059], [3.374, 7.894, 18.016], [1.286, 8.986, 14.875], [3.779, 4.784, 14.893], [1.945, 4.614, 16.338], [8.792, 1.05, 16.372], [6.726, 5.282, 18.108], [4.931, 0.045, 15.922], [1.533, 6.864, 18.533]]}, "structure_after_r2SCAN": {"cell_angstrom": [10.5, 10.5, 29.0], "elements": "O O Si O O O O O O O Si O O O Si Si O O Si Si O O Si Si O O Si O Si Si O Si Si Si Si Si O Si Si O Si O Si O O O O O Si O O O O O O Si O O O O O O O Si O O Si O O O O O Hf O O Hf O O O O O Hf Hf Hf O Hf O O O O Hf O O O Hf O O Hf Hf O O O O O O O Hf O O O Hf Hf Hf O O O O O O O O Hf O O O Hf Hf Hf O Hf O Hf O O Hf O O O O Hf Hf Hf O O O Gd Gd O O O Ho O Ho O Gd Gd O O O Ho O O O Ho", "tags": "01011101001011010000100101111100011100000000010100001111011111011111100021121221221111222221221111221121121221112112212122112112122221121122122111111111111111111111", "positions_angstrom": [[8.918, 8.432, 8.285], [4.973, 8.702, 11.47], [9.775, 1.052, 7.051], [7.987, 10.139, 10.068], [7.494, 7.776, 10.598], [3.187, 10.57, 12.147], [4.837, 8.443, 7.883], [6.658, 4.002, 13.364], [6.283, 1.078, 8.499], [0.777, 1.049, 6.464], [6.422, 7.963, 11.818], [5.702, 6.305, 5.454], [10.15, 8.177, 10.438], [4.892, 6.477, 9.85], [7.134, 6.383, 6.327], [0.69, 7.37, 11.393], [3.78, 4.45, 5.2], [2.109, 9.531, 5.339], [1.842, 8.138, 6.18], [5.511, 2.351, 7.853], [0.055, 7.543, 12.848], [2.535, 3.349, 7.153], [4.111, 5.93, 5.85], [8.019, 3.795, 10.335], [6.579, 3.515, 7.63], [9.092, 3.124, 13.988], [0.415, 1.598, 9.87], [4.248, 4.613, 11.72], [0.555, 7.948, 14.331], [8.673, 8.667, 9.862], [4.159, 5.885, 7.474], [8.142, 3.76, 7.352], [2.794, 3.078, 8.722], [8.696, 1.6, 14.45], [1.249, 4.158, 10.906], [8.241, 4.347, 13.293], [8.94, 2.442, 6.752], [2.239, 0.499, 6.037], [9.228, 8.556, 6.694], [8.087, 7.658, 5.925], [5.133, 6.892, 8.317], [8.111, 5.044, 6.327], [3.501, 2.99, 5.889], [4.367, 2.756, 8.922], [4.866, 2.257, 6.379], [0.478, 0.736, 11.193], [2.849, 6.98, 5.531], [6.499, 4.429, 10.326], [3.508, 9.333, 8.212], [3.264, 0.193, 7.318], [6.653, 6.576, 7.869], [2.259, 8.384, 7.749], [2.287, 7.995, 11.483], [0.896, 5.751, 11.151], [1.849, 3.244, 12.115], [3.423, 9.24, 11.279], [0.204, 7.961, 6.237], [2.417, 4.276, 9.716], [7.878, 2.19, 10.387], [5.913, 6.443, 12.179], [7.006, 8.62, 13.155], [9.005, 8.644, 19.031], [8.663, 4.085, 8.863], [6.953, 0.903, 10.047], [3.354, 9.7, 9.739], [8.679, 4.4, 11.687], [5.417, 5.406, 10.987], [1.992, 1.775, 9.281], [0.106, 3.202, 10.205], [9.102, 10.183, 6.442], [2.8, 1.732, 5.106], [9.939, 0.973, 8.671], [10.638, 8.476, 22.982], [10.572, 0.829, 17.882], [7.121, 10.645, 17.72], [7.138, 3.228, 22.984], [8.898, 5.624, 19.821], [1.891, 4.521, 23.356], [3.638, 1.752, 21.595], [5.322, 5.311, 19.649], [10.636, 9.727, 21.398], [3.638, 3.226, 22.982], [5.169, 3.472, 14.511], [10.688, 9.707, 19.266], [8.503, 5.736, 14.032], [7.225, 9.456, 19.346], [8.888, 2.082, 23.409], [3.638, 7.003, 21.597], [7.139, 7.002, 21.596], [8.887, 9.771, 23.356], [8.888, 5.89, 21.884], [8.849, 0.564, 19.789], [10.639, 7.005, 21.593], [1.887, 2.08, 23.407], [7.302, 4.488, 19.173], [9.732, 8.351, 15.223], [5.738, 0.908, 11.106], [8.562, 1.621, 18.092], [3.638, 8.477, 22.984], [5.388, 2.08, 23.408], [5.921, 7.46, 16.036], [0.543, 5.523, 17.487], [10.638, 1.754, 21.596], [1.612, 3.26, 19.11], [3.515, 5.543, 17.628], [5.389, 7.33, 23.408], [3.466, 4.327, 19.304], [7.137, 9.726, 21.4], [10.637, 4.478, 21.402], [4.262, 2.047, 13.504], [5.332, 6.732, 17.739], [10.567, 10.312, 15.98], [7.14, 8.475, 22.983], [1.988, 0.493, 19.714], [4.105, 8.565, 14.011], [5.384, 4.521, 23.357], [8.885, 4.522, 23.358], [1.831, 8.516, 19.719], [7.138, 1.753, 21.596], [9.16, 3.437, 18.567], [8.89, 7.33, 23.409], [5.388, 0.64, 21.883], [5.69, 2.821, 16.194], [1.867, 2.974, 16.295], [3.638, 4.477, 21.398], [2.08, 1.745, 17.809], [5.398, 1.352, 17.508], [1.887, 0.641, 21.881], [5.347, 10.758, 19.717], [5.388, 5.891, 21.884], [5.387, 9.771, 23.357], [8.887, 0.642, 21.883], [7.138, 4.476, 21.4], [1.909, 5.698, 19.806], [3.628, 9.576, 19.337], [1.886, 9.771, 23.354], [0.8, 8.974, 17.334], [3.575, 10.787, 17.73], [3.638, 9.725, 21.399], [10.638, 3.226, 22.984], [10.61, 4.637, 19.215], [1.887, 5.891, 21.884], [1.887, 7.33, 23.408], [3.962, 2.664, 18.355], [1.644, 6.8, 14.766], [3.604, 6.657, 13.361], [5.497, 10.475, 13.581], [9.957, 0.629, 14.042], [1.814, 0.622, 15.867], [6.81, 2.59, 18.58], [7.716, 7.436, 14.929], [5.755, 8.15, 19.104], [3.35, 9.454, 15.877], [7.273, 1.167, 13.922], [4.016, 2.366, 11.415], [1.388, 1.081, 13.169], [3.649, 8.197, 17.684], [1.366, 9.349, 14.346], [3.921, 4.998, 14.718], [2.083, 4.926, 16.013], [8.926, 1.354, 16.071], [6.975, 5.588, 17.636], [5.058, 0.226, 15.705], [1.797, 7.181, 18.125]]}, "notes_on_the_results": {"known_limit": "Where our DFT code holds a lanthanide's 4f shell in the core, it uses pslibrary's PAW files with an added f projector. That projector was set by agreement with VASP, so a repeat in VASP isn't wholly independent. "}, "run_times": ["melt and quench of 2 cells with the learned potential PET-MAD, 64 runs (164 atoms): 2,110 to 5,670 s each on 4 vCPUs (AMD EPYC, Intel Xeon).", "r²SCAN relaxation in VASP, 128 runs (164 atoms): 1,532 to 10,243 s each on 16 vCPUs (AMD EPYC, Intel Xeon).", "HSE06 single point in VASP, 4 runs (164 atoms): 1,679 to 2,540 s each on 16 vCPUs (AMD EPYC, Intel Xeon)."]}